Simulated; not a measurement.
{"formula": "Na6CoS4", "space_group": "P6_3mc", "property": "orbital make-up of the electronic states", "method": {"name": "r²SCAN, with Löwdin's projections of the states", "program": "our DFT code", "known_error": "In our tests on 61 crystals, our DFT code and VASP agreed within 0.05 eV on a centre and 1 point on a share nine times in ten, but another choice of orbitals often changes a share by 10 to 60% of itself, and typically moves a centre by 0.1 eV, or by 0.3 for an early metal's d and 0.7 for a metal's p."}, "notes": ["Our DFT code projects the states on free atoms' orbitals, made orthogonal by Löwdin's method, and our own script averages over energy, so counts and shares are approximate.", "A shell's centre is the mean energy of the middle 80% of its filled states, over all its element's atoms, and its marks are the means around their 10% and 90% points. Its count includes its share of the bonds, so a formally empty shell has one too.", "Energies are from the valence-band top, and states are counted down to −12 eV, or −17 for S 3p. A shell may have gaps between its marks, so its centre is a mean and needn't be a level. Weight in a distant band can pull a mark far out, and the centre too.", "The shares of the highest filled and the lowest empty state are means over any states that are degenerate with them. Those within 0.3 eV can differ, since a flatter band nearby can outweigh that state.", "The rest of the states lies in shells that aren't named, such as most elements' outer s, or in no orbital, as between the atoms. Most metals' empty p shells aren't projected on, so their neighbours' counts and shares take in part of that weight.", "The remaining notes are on the crystal's structure and ground state.", "r²SCAN can choose the wrong magnetic order, or give one to a crystal that really has none."], "caution": "The crystal's structure or ground state is in some doubt; see the notes after the results.", "values": {"filled_shells": {"Co 3d": {"electrons_per_atom": 7.5, "centre_eV": -2.21, "lower_mark_eV": -3.9, "upper_mark_eV": -0.1}, "S 3p": {"electrons_per_atom": 5.3, "centre_eV": -2.12, "lower_mark_eV": -3.6, "upper_mark_eV": -0.8}}, "shares_within_0.3_eV_of_the_valence_band_top_percent": {"Co 3d": 69, "S 3p": 27, "the rest": 3}, "shares_within_0.3_eV_of_the_conduction_band_bottom_percent": {"Co 3d": 72, "S 3p": 15, "the rest": 12}, "shares_of_the_highest_filled_state_percent": {"Co 3d": 66, "S 3p": 32, "the rest": 2}, "shares_of_the_lowest_empty_state_percent": {"Co 3d": 70, "S 3p": 7, "the rest": 23}}, "structure": {"cell": {"a": 8.859, "c": 6.85}, "sites": [["Na", "6c", 0.1472, 0.8528, 0], ["Na", "6c", 0.4696, 0.5304, 0.3273], ["Co", "2b", "1/3", "2/3", 0.7115], ["S", "2b", "1/3", "2/3", 0.0507], ["S", "6c", 0.1893, 0.8107, 0.6044]], "relaxed_in": "r²SCAN", "starting_structure": "a measured one from the Crystallography Open Database"}, "ground_state": {"method": "r²SCAN", "program": "our DFT code", "energy_above_hull_meV_per_atom": 0, "magnetic_order": "antiferromagnetic"}, "notes_on_the_results": {"notes": ["The remaining notes are on the crystal's structure and ground state.", "Without a U, the gap in r²SCAN of a compound with moments on an open d shell can be several times too narrow."]}, "run_times": {"this_property": ["Our DFT code, r²SCAN single point with density of states (44 atoms, 36 k-points, 224-point k-mesh for the density of states, spin-polarised): 4.7 min on 16 vCPUs (AMD EPYC)."]}}